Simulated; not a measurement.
{"title": "Later ligand exchange, on amorphous SiO₂ with 4.1 OH per nm²: first WCl₅ binds at O–H and loses Cl as HCl; and in this step the grafted group loses Cl as HCl to another O–H", "sort": "later ligand exchange", "process": "Steps of this sort occur in a precursor's half-cycle of atomic layer deposition. These molecules and this surface are one of many combinations that were calculated for comparison, and need not be a working process.", "equation": "O–H* + O–WCl₄* → (O)₂WCl₃* + HCl", "notation": "A star marks what is bound to the surface. The atoms before a grafted atom count the surface's hydrogens that its ligands have taken, and it may be bonded to more.", "surface": "amorphous SiO₂ with 4.1 OH per nm², carrying the product of O–H* + WCl₅ → O–WCl₄* + HCl. Its W atom is bonded to one O and one OH of the face's own", "molecules": ["WCl₅, tungsten pentachloride", "HCl, hydrogen chloride"], "series": [{"series": "on several surfaces: first WCl₅ binds at X–H and loses Cl as HCl; and in this step the grafted group loses Cl as HCl to another X–H", "what_changes": "the surface", "here": "amorphous SiO₂ with 4.1 OH per nm²"}, {"series": "on amorphous SiO₂ with 4.1 OH per nm²: first MCl₅ binds at O–H and loses Cl as HCl; and in this step the grafted group loses Cl as HCl to another O–H", "what_changes": "the central atom M", "here": "W"}, {"series": "on amorphous SiO₂ with 4.1 OH per nm²: first a precursor of W binds at O–H and loses Cl as HCl; and in this step the grafted group loses Cl as HCl to another O–H", "what_changes": "the rest of the precursor", "here": "WCl₅"}, {"series": "on amorphous SiO₂ with 4.1 OH per nm²: WCl₅ loses one Cl after another, the first as it arrives from the gas", "what_changes": "the number of ligands already lost", "here": 1}], "method": {"slab": "The slab was cut from a glass that the learned potential PET-MAD-S 1.6 quenched from the melt, and that r²SCAN+rVV10 relaxed to zero stress. Its lower part is held, and the cut bonds there are capped with H or OH. That potential chose which silanols to condense, and annealed the top, and r²SCAN+rVV10 then chose among several forms. This is one patch of 1.5 nm² of one glass, whose sites differ from each other and from other patches'. It has strained small rings, and hollows about 5 Å deep. The first exchange was kept to silanols with another Si's within 3.2 Å, so that a second is in reach. For this record DFT relaxed all but the 34 held atoms of the slab's 105 (WSi₂₉H₁₁O₆₀Cl₄), in a periodic cell of 12.05 by 12.04 Å at 91° (1.45 nm²) that is 25 Å high.", "dft": "Plane-wave PAW DFT in our DFT code, with a cutoff of 540 eV (around which the plane waves fade out), the Γ point alone, Gaussian smearing of 0.01 eV and a dipole correction. Each gas is one molecule in a box, at the same cutoff. Structures were converged on r²SCAN+rVV10's own forces, to 0.03 eV/Å unless a doubt says otherwise, by our optimiser, in which a learned potential only chooses the next point. Each energy is then a single point with a search for lower electronic states, magnetic ones included. The values in HSE06-D3(BJ), rev-vdW-DF2 and RPBE are such single points on r²SCAN+rVV10's structures, and not those methods' own minima or saddles. RPBE has no dispersion term, so can put a state that dispersion binds, as it does a large adsorbed molecule, far too high.", "search": "Paths were searched with the potential PET-MAD (PET-MAD-S 1.6, learned from r²SCAN without spin), with D3(BJ) added. From 15 choices of reacting atoms it relaxed 213 poses with the bonds half made, tried to climb from 40 of them to saddles, and drove the bonds from 20 other starts, and found 36 paths, repeats included. The choices were of these sorts: at an OH bonded to one Si and one W, with that group's own hydrogen; at an OH bonded to one Si, with that group's own hydrogen; at an OH bonded to one Si and one W, with the proton of a neighbour, an OH bonded to one Si. A second learned potential made 182 further searches for saddles. The path that is given began as the second potential's proposal. 6 of the lowest paths were then tried in DFT. The record gives one that runs downhill from the gas if there is one, and otherwise the lowest, preferring those without side reactions. Each saddle has a negative curvature in DFT, and was followed down on both sides. A lower path, or another reaction altogether, may exist.", "clusters": "A value “on a cluster” is the slab's in HSE06-D3(BJ), plus the named method's less HSE06-D3(BJ)'s on H5Cl4O3SiW, which is cut from each structure around the reacting atoms, with H on its 3 cut bonds. A gas is its own cluster. Those runs are our DFT code's, all-electron and scalar-relativistic, with the functionals in x2c-TZVPPall with added diffuse functions, and with no counterpoise correction. Whatever the cluster leaves out, such as most of a molecule's binding by dispersion, stays the hybrid's. As a test of the cut, the change from r²SCAN+rVV10 to HSE06-D3(BJ) in the barrier differs by 0.03 eV between cluster and slab, or 4% of that value.", "zero_point_terms": "They are harmonic, from the vibrations of 11 atoms at and around the reacting bonds, with all the others held. Each is for r²SCAN+rVV10's own states, and needn't suit a method whose value is between others.", "warnings": "The optimiser's points go through the program's interface for dynamics, which can warn of a trajectory's energy whenever the search jumps to an unrelated structure. A real change of electronic state at a given structure shows against its single point, and is then listed as a doubt."}, "known_errors": ["This sort of step missed our check against measurements. Against 4 measured apparent activation energies, of silanes with silica's OH and of water with Al–CH₃, with zero-point terms added, r²SCAN+rVV10 was off by 0.27 eV on average (31% of their mean size), and too low in 2. On the same structures the error was 0.26 eV (30%) in HSE06-D3(BJ), 0.28 eV (33%) in rev-vdW-DF2, 0.48 eV (56%) in RPBE. Of 5 differences over 0.3 eV between those cases, r²SCAN+rVV10 had the right sign in 3, and was off by 0.45 eV (55%) on average. One reference was measured in supercritical CO₂, and one is our slope through two measured rates. No barrier of a metal precursor, or on a nitride, was checked. As a rough test of energies, one molecule's ligand exchanges in r²SCAN+rVV10 released this share of a whole cycle's measured heat, which includes the film's condensation: 72% for Al₂O₃.", "In 97 random steps of this kind, searched with one potential, a second search with twice the tries found a path more than 0.1 eV lower, or one with no barrier, in 16, where barriers averaged 0.9 eV. Three slower ones hadn't ended, and neither search can find a mechanism that wasn't among its routes.", "On our structures, mostly of non-metals, VASP's single points repeated 133 of r²SCAN+rVV10's barriers to 0.008 eV on average (1% of their mean size), and 159 reaction energies to 0.012 eV (1%). A finer k-mesh moved such values by under 0.01 eV on average (under 1%), and by 0.17 eV at most.", "Energies are electronic ones, extrapolated to no smearing, with no zero-point, thermal or entropy terms and no spin–orbit coupling. They hold for this slab and coverage, and the slab's size wasn't varied for this case."], "doubts": ["Some of these results are doubtful; see the notes after them."], "reacting_bonds": {"site_and_mechanism": "at an OH bonded to one Si and one W, with the proton of a neighbour, an OH bonded to one Si", "bonds_to_form": ["H95–Cl103"], "bonds_to_break": ["O94–H95"], "pairs_that_the_search_drew_together": ["H98–O94"], "bonds_free_to_break_or_stay": ["W101–Cl103", "O96–H98"]}, "outcome": "One saddle was found on the path. The path's largest rise is from the surface before the step to the products apart.", "values": [{"quantity": "barrier", "definition": "The energy of the saddle less that of the surface before the step. The path itself starts 0.27 eV above the latter, and no barrier between those two was calculated.", "eV": {"r²SCAN+rVV10": 0.68, "HSE06-D3(BJ)": 0.71, "rev-vdW-DF2": 0.64, "RPBE": 0.58, "ωB97M-V on a cluster": 0.77}, "agreement": "The slab's 3 methods with dispersion span 0.07 eV, or 10% of r²SCAN+rVV10's value.", "zero_point_term_to_add_eV": {"r²SCAN+rVV10": -0.14}}, {"quantity": "reverse barrier", "definition": "The energy of the saddle less that of the path's end.", "eV": {"r²SCAN+rVV10": 0.03, "HSE06-D3(BJ)": 0.07, "rev-vdW-DF2": 0.04, "RPBE": 0.1, "ωB97M-V on a cluster": 0.15}, "agreement": "The slab's 3 methods with dispersion span 0.04 eV.", "zero_point_term_to_add_eV": {"r²SCAN+rVV10": -0.04}}, {"quantity": "largest rise", "definition": "Each method's own largest rise from one state to a later one, between the reactants and the products, among the states that it calculated. In r²SCAN+rVV10 it's from the surface before the step to the products apart.", "eV": {"r²SCAN+rVV10": 1.07, "HSE06-D3(BJ)": 0.97, "rev-vdW-DF2": 0.98, "RPBE": 0.58, "ωB97M-V on a cluster": 0.97}, "agreement": "The slab's 3 methods with dispersion span 0.10 eV, or 9% of r²SCAN+rVV10's value.", "zero_point_term_to_add_eV": {"r²SCAN+rVV10": -0.17}}, {"quantity": "reaction energy", "definition": "The energy of the products apart less that of the surface before the step. It's negative where the step releases energy. The surface after was relaxed from this path's end, and may not be in its lowest form.", "eV": {"r²SCAN+rVV10": 1.07, "HSE06-D3(BJ)": 0.97, "rev-vdW-DF2": 0.98, "RPBE": 0.49, "ωB97M-V on a cluster": 0.97}, "agreement": "The slab's 3 methods with dispersion agree on the sign, and span 0.10 eV, or 9% of r²SCAN+rVV10's value. RPBE, without dispersion, has the same sign as r²SCAN+rVV10.", "zero_point_term_to_add_eV": {"r²SCAN+rVV10": -0.17}}, {"quantity": "reaction energy to the lowest product found", "definition": "The same equation's energy, to the lowest product of a separate search over sites and conformers, which a learned potential proposed and DFT relaxed. No path to that product was calculated. This case's series take this value. Its route or site, before it relaxed: at an OH bonded to one Si and one W, with that group's own hydrogen. In it O96 is bonded to Si72 and W101; W101 is bonded to O96, O97, Cl103, Cl105 and Cl102.", "eV": {"r²SCAN+rVV10": 0.93, "HSE06-D3(BJ)": 0.9, "rev-vdW-DF2": 0.82, "RPBE": 0.32}, "agreement": "The slab's 3 methods with dispersion agree on the sign, and span 0.11 eV, or 12% of r²SCAN+rVV10's value. RPBE, without dispersion, has the same sign as r²SCAN+rVV10."}, {"quantity": "reaction energy before anything leaves", "definition": "The energy of the path's end less that of the surface before the step.", "eV": {"r²SCAN+rVV10": 0.66, "HSE06-D3(BJ)": 0.64, "rev-vdW-DF2": 0.6, "RPBE": 0.48, "ωB97M-V on a cluster": 0.63}, "agreement": "The slab's 3 methods with dispersion agree on the sign, and span 0.06 eV, or 9% of r²SCAN+rVV10's value. RPBE, without dispersion, has the same sign as r²SCAN+rVV10.", "zero_point_term_to_add_eV": {"r²SCAN+rVV10": -0.1}}, {"quantity": "desorption energy of what leaves", "definition": "The energy of the products apart less that of the path's end. It includes the surface's relaxation afterwards, and no barrier to it was searched for.", "eV": {"r²SCAN+rVV10": 0.41, "HSE06-D3(BJ)": 0.33, "rev-vdW-DF2": 0.38, "RPBE": 0.01, "ωB97M-V on a cluster": 0.34}, "agreement": "The slab's 3 methods with dispersion agree on the sign, and span 0.08 eV, or 20% of r²SCAN+rVV10's value.", "zero_point_term_to_add_eV": {"r²SCAN+rVV10": -0.07}}], "rate_constants": {"about": "log₁₀ of rates in s⁻¹ over one saddle at one site, by harmonic transition-state theory. Each takes its method's energies, and r²SCAN+rVV10's quantum vibrations of the atoms that the zero-point terms cover, with those under 50 cm⁻¹ raised to that. The spread is that of the methods with dispersion. It isn't the whole error, since tunnelling, other paths, anharmonic motion and the other atoms' entropy are left out. None is given where a barrier is too low for the theory, or from a molecule that the method binds by under 3kT. They haven't been checked against measurements, and aren't rates of growth or etching.", "tables": [{"of": "From the surface before the step over the saddle. The products lie above this saddle, so the whole step can be far slower.", "rates": [{"celsius": 100, "log10_per_second": {"r²SCAN+rVV10": 5.0, "HSE06-D3(BJ)": 4.7, "rev-vdW-DF2": 5.7, "RPBE": 6.4, "ωB97M-V on a cluster": 3.8}, "spread_in_decades": 1.9}, {"celsius": 200, "log10_per_second": {"r²SCAN+rVV10": 6.6, "HSE06-D3(BJ)": 6.3, "rev-vdW-DF2": 7.1, "RPBE": 7.7, "ωB97M-V on a cluster": 5.7}, "spread_in_decades": 1.4}, {"celsius": 300, "log10_per_second": {"r²SCAN+rVV10": 7.7, "HSE06-D3(BJ)": 7.4, "rev-vdW-DF2": 8.1, "RPBE": 8.5, "ωB97M-V on a cluster": 6.9}, "spread_in_decades": 1.2}, {"celsius": 400, "log10_per_second": {"r²SCAN+rVV10": 8.4, "HSE06-D3(BJ)": 8.2, "rev-vdW-DF2": 8.7, "RPBE": 9.1, "ωB97M-V on a cluster": 7.7}, "spread_in_decades": 1.0}]}, {"of": "Backwards from the path's end over the saddle. The molecule can desorb instead, so this doesn't rank gases by how readily they react.", "rates": [{"celsius": 100, "log10_per_second": {"r²SCAN+rVV10": null, "HSE06-D3(BJ)": 11.7, "rev-vdW-DF2": null, "RPBE": null, "ωB97M-V on a cluster": 10.7}}, {"celsius": 200, "log10_per_second": {"r²SCAN+rVV10": null, "HSE06-D3(BJ)": 11.7, "rev-vdW-DF2": null, "RPBE": null, "ωB97M-V on a cluster": 11.0}}, {"celsius": 300, "log10_per_second": {"r²SCAN+rVV10": null, "HSE06-D3(BJ)": 11.8, "rev-vdW-DF2": null, "RPBE": null, "ωB97M-V on a cluster": 11.2}}, {"celsius": 400, "log10_per_second": {"r²SCAN+rVV10": null, "HSE06-D3(BJ)": 11.8, "rev-vdW-DF2": null, "RPBE": null, "ωB97M-V on a cluster": 11.3}}]}]}, "states": {"about": "All of these are r²SCAN+rVV10's, unless a key names another method. An atom's number is its place in the cell, and a bonded neighbour is any atom within about 1.3 times the sum of the covalent radii, which at a saddle can be a mere contact. Energies count from the surface before the step, with any arriving gas far away. An imaginary wavenumber is from DFT's curvature along a direction that the optimiser's model gave, so its size is a lower limit. Stiff vibrations are the harmonic ones above 1300 cm⁻¹, of the atoms around the reacting bonds alone. Atoms' moments are Hirshfeld's. A slab's gap and edges are those of the whole thin slab at its k-points, surface states and underside included, so they aren't the material's own. Where a molecule has no bound empty level, its LUMO is a state of its box. The dipole is the whole cell's, and is positive where its positive end is on top.", "in_order": [{"state": "the surface before the step", "is": "a minimum", "energy_eV": 0.0, "lengths_Å": {"H95–Cl103": 6.77, "O94–H95": 0.97, "H98–O94": 3.23, "W101–Cl103": 2.24, "O96–H98": 0.98}, "stiff_vibrations_per_cm": [3470, 3621], "bonded_neighbours_Å": {"O94": "H95 0.97, Si72 1.59", "H95": "O94 0.97", "O96": "H98 0.98, Si72 1.66, W101 2.25", "H98": "O96 0.98", "W101": "O97 1.86, O96 2.25, Cl103 2.24, Cl102 2.27, Cl104 2.29, Cl105 2.43", "Cl103": "W101 2.24"}, "bader_charges_e": {"O94": -1.48, "H95": 0.66, "O96": -1.44, "H98": 0.65, "W101": 2.49, "Cl103": -0.45}, "moments_muB": {"cell": 1.0, "W101": 0.75}, "gap_eV": {"r²SCAN+rVV10": 0.89, "HSE06-D3(BJ)": 1.97}, "band_edges_from_the_vacuum_eV": {"r²SCAN+rVV10": {"highest_filled": -6.06, "lowest_empty": -5.17}, "HSE06-D3(BJ)": {"highest_filled": -6.84, "lowest_empty": -4.87}}, "dipole_e_Å": -1.01}, {"state": "the path's start", "is": "a minimum", "energy_eV": 0.27, "lengths_Å": {"H95–Cl103": 3.98, "O94–H95": 0.99, "H98–O94": 1.03, "W101–Cl103": 2.33, "O96–H98": 2.69}}, {"state": "the saddle", "is": "a saddle", "energy_eV": 0.68, "lengths_Å": {"H95–Cl103": 1.48, "O94–H95": 1.32, "H98–O94": 0.98, "W101–Cl103": 2.62, "O96–H98": 2.87}, "angles_deg": {"O94–H95–Cl103": 165, "W101–Cl103–H95": 90}, "imaginary_wavenumber_per_cm": 216, "stiff_vibrations_per_cm": [3526], "bonded_neighbours_Å": {"O94": "H98 0.98, Si72 1.71", "H95": "Cl103 1.48", "O96": "Si72 1.59, W101 1.95", "H98": "O94 0.98", "W101": "O97 1.81, O96 1.95, Cl105 2.27, Cl102 2.35, Cl104 2.36, Cl103 2.62", "Cl103": "H95 1.48, W101 2.62"}, "bader_charges_e": {"O94": -1.37, "H95": 0.51, "O96": -1.44, "H98": 0.63, "W101": 2.56, "Cl103": -0.51}, "moments_muB": {"cell": 1.0, "W101": 0.75}, "gap_eV": {"r²SCAN+rVV10": 0.81, "HSE06-D3(BJ)": 1.89}, "dipole_e_Å": -0.77}, {"state": "the path's end", "is": "a minimum", "energy_eV": 0.66, "lengths_Å": {"H95–Cl103": 1.33, "O94–H95": 1.73, "H98–O94": 0.97, "W101–Cl103": 2.79, "O96–H98": 2.91}, "stiff_vibrations_per_cm": [2319, 3684], "bonded_neighbours_Å": {"O94": "H98 0.97, Si72 1.67", "H95": "Cl103 1.33", "O96": "Si72 1.60, W101 1.93", "H98": "O94 0.97", "W101": "O97 1.79, O96 1.93, Cl105 2.29, Cl104 2.34, Cl102 2.34, Cl103 2.79", "Cl103": "H95 1.33, W101 2.79"}, "bader_charges_e": {"O94": -1.42, "H95": 0.41, "O96": -1.43, "H98": 0.62, "W101": 2.56, "Cl103": -0.38}, "moments_muB": {"cell": 1.0, "W101": 0.74}, "gap_eV": {"r²SCAN+rVV10": 0.83, "HSE06-D3(BJ)": 1.95}, "dipole_e_Å": -0.69}, {"state": "the surface after the step", "is": "a minimum", "lengths_Å": {"H98–O94": 0.97, "O96–H98": 2.9}, "stiff_vibrations_per_cm": [3764], "bonded_neighbours_Å": {"O94": "H98 0.97, Si72 1.63", "O96": "Si72 1.63, W101 1.85", "H98": "O94 0.97", "W101": "O97 1.79, O96 1.85, Cl105 2.26, Cl104 2.34, Cl102 2.36"}, "bader_charges_e": {"O94": -1.44, "O96": -1.36, "H98": 0.62, "W101": 2.54}, "moments_muB": {"cell": 1.0, "W101": 0.74}, "gap_eV": {"r²SCAN+rVV10": 0.98, "HSE06-D3(BJ)": 2.1}, "band_edges_from_the_vacuum_eV": {"r²SCAN+rVV10": {"highest_filled": -5.98, "lowest_empty": -5.0}, "HSE06-D3(BJ)": {"highest_filled": -6.76, "lowest_empty": -4.67}}, "dipole_e_Å": -0.59}, {"state": "the leaving gas", "is": "a molecule of HCl", "lengths_Å": {"H95–Cl103": 1.28}, "stiff_vibrations_per_cm": [2969], "bonded_neighbours_Å": {"H95": "Cl103 1.28", "Cl103": "H95 1.28"}, "bader_charges_e": {"H95": 0.29, "Cl103": -0.29}, "homo_lumo_gap_eV": {"r²SCAN+rVV10": 7.77, "HSE06-D3(BJ)": 8.29}}]}, "structures": {"about": "Positions in Å of the reacting groups and the atoms that hold them, with the vacuum along +z. The slab is periodic in its plane, so two bonded atoms may be printed a cell apart. The minima and saddles are r²SCAN+rVV10's.", "the path's start": "Si72 8.34 6.24 14.64; O94 7.15 7.31 15.32; H95 7.06 8.29 15.19; O96 8.29 4.91 15.47; O97 7.19 2.73 16.19; H98 6.48 6.84 15.94; W101 7.69 4.18 17.24; Cl102 9.81 3.17 17.58; Cl103 8.59 6.12 18.16; Cl104 5.63 5.37 16.85; Cl105 6.91 3.43 19.24", "the saddle": "Si72 8.33 6.28 14.64; O94 7.26 7.40 15.35; H95 7.54 7.23 16.63; O96 8.29 4.96 15.52; O97 7.17 2.69 16.19; H98 6.34 7.06 15.34; W101 7.39 4.25 17.09; Cl102 9.50 3.70 17.96; Cl103 7.88 6.67 17.96; Cl104 5.35 5.17 16.33; Cl105 6.47 3.92 19.14", "the path's end": "Si72 8.29 6.40 14.67; O94 7.27 7.56 15.30; H95 7.56 7.36 16.99; O96 8.24 5.09 15.60; O97 7.15 2.69 16.18; H98 6.34 7.28 15.29; W101 7.34 4.23 17.07; Cl102 9.46 3.84 17.99; Cl103 7.80 6.76 18.15; Cl104 5.36 5.26 16.39; Cl105 6.42 3.86 19.13"}, "notes_on_the_results": {"doubts": ["Another proposed path, which might be lower, came to nothing in DFT. The path has a hump, at which no saddle was found.", "The path starts where O96–H98 parted already. No path up to there was converged, so a higher saddle may come first."]}, "run_times": ["search for the lowest product with the learned potential PET-MAD and D3(BJ), 2 runs (105 to 107 atoms): 449 to 494 s each on 16 vCPUs (AMD EPYC, Intel Xeon).", "first guesses at the step's saddles with the learned potential PET-MAD and D3(BJ), 2 runs (105 to 107 atoms): 357 to 755 s each on 16 vCPUs (AMD EPYC, Intel Xeon).", "relaxations with a learned potential, and not DFT, 2 runs (103 to 105 atoms): 20 to 44 s each on one shared H100.", "checks of the proposed structures with the learned potential PET-MAD and D3(BJ), 3 runs (105 to 107 atoms): 61 to 238 s each on 8 vCPUs (AMD EPYC, Intel Xeon).", "r²SCAN+rVV10 relaxation in our DFT code, with the learned potential PET-MAD choosing the steps, 11 runs (101 to 105 atoms): 56 to 441 s each on 16 vCPUs (AMD EPYC, Intel Xeon).", "r²SCAN+rVV10 single point in our DFT code, with a search for lower electronic states, 14 runs (101 to 105 atoms): 40 to 180 s each on 16 vCPUs (AMD EPYC).", "r²SCAN+rVV10 relaxation of a molecule in our DFT code, with the learned potential PET-MAD choosing the steps, 2 runs (2 to 6 atoms): 23 to 123 s each on 8 vCPUs (AMD EPYC, Intel Xeon).", "r²SCAN+rVV10 single point of a molecule in our DFT code, with a search for lower electronic states, 2 runs (2 to 6 atoms): 34 to 49 s each on 8 vCPUs (AMD EPYC, Intel Xeon).", "search for the step's paths with the learned potential PET-MAD and D3(BJ) (105 atoms): 6,765 s on 16 vCPUs (AMD EPYC).", "searches for saddles and their ends with a learned potential, and not DFT, 3 runs (105 atoms): 15 to 78 s each on one shared H100.", "turning groups about their bonds, with no energies: 3 s on 4 vCPUs (AMD EPYC).", "r²SCAN+rVV10 search for saddles and their ends in our DFT code, with the learned potential PET-MAD choosing the steps (105 atoms): 15,709 s on 16 vCPUs (AMD EPYC).", "rev-vdW-DF2 single point in our DFT code, with a search for lower electronic states, 2 runs (103 to 105 atoms): 85 to 112 s each on 16 vCPUs (AMD EPYC, Intel Xeon).", "RPBE single point in our DFT code, with a search for lower electronic states, 2 runs (103 to 105 atoms): 53 to 70 s each on 16 vCPUs (AMD EPYC).", "HSE06-D3(BJ) single point in our DFT code, with a search for lower electronic states, 2 runs (103 to 105 atoms): 19 to 25 s each on one H200.", "rev-vdW-DF2 single point of a molecule in our DFT code, with a search for lower electronic states (2 atoms): 37 s on 8 vCPUs (Intel Xeon).", "RPBE single point of a molecule in our DFT code, with a search for lower electronic states (2 atoms): 20 s on 8 vCPUs (Intel Xeon).", "HSE06-D3(BJ) single point of a molecule in our DFT code, with a search for lower electronic states (2 atoms): 34 s on 8 vCPUs (Intel Xeon).", "rev-vdW-DF2 single points on 3 structures in our DFT code, with a search for lower electronic states (105 atoms): 195 s on 16 vCPUs (AMD EPYC).", "RPBE single points on 3 structures in our DFT code, with a search for lower electronic states (105 atoms): 191 s on 16 vCPUs (AMD EPYC).", "HSE06-D3(BJ) single points on 3 structures in our DFT code, with a search for lower electronic states (105 atoms): 73 s on one H200.", "r²SCAN+rVV10 force constants by finite differences in our DFT code, 4 runs (103 to 105 atoms): 1,114 to 1,362 s each on 16 vCPUs (AMD EPYC).", "r²SCAN+rVV10 force constants by finite differences in our DFT code (2 atoms): 69 s on 8 vCPUs (Intel Xeon).", "single points of a molecule or a capped cluster in HSE06-D3(BJ), ωB97M-V, r²SCAN+rVV10, in a triple-zeta basis, in our DFT code, 5 runs (2 to 14 atoms): 4 to 151 s each on 8 vCPUs (AMD EPYC)."]}